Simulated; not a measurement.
{"series": "Mo–F pairs in conductors", "what_changes": "the host", "about": "These values are gathered from the members' own records, and the series may have further members that aren't given here. A pair of members is compared in the methods that have both. The methods disagree on it if two put it in opposite orders, each by more than any stated margin, and it's otherwise too close to tell if one is within that margin. Signs are counted likewise. A percentage is null where the mean size is within the margin. Agreement between methods doesn't show that they're right.", "quantities": [{"quantity": "the greatest binding energy among the forms calculated, positive where the two attract, in eV", "methods_and_checks": ["Plane-wave PAW DFT in VASP 6.6.1, at 0 K and with no zero-point energy, in one periodic supercell of the ideal crystal. The learned potential PET-MAD proposed starts, and r²SCAN relaxed them. PBEsol and RPBE are single points on those structures, scaled to each one's own volume, and might themselves prefer others. All three share r²SCAN's corrections for a denser k-mesh and for elastic images. Against five measured pairs of substitutional metals in Cu and Ag, r²SCAN's mean error is 0.03 eV (29%), and it missed our mark on their differences, so close members may be out of order. It binds six measured pairs with interstitial guests in Nb and Ta 8 to 80% too weakly, which met our mark for two interstitials, and missed it for an interstitial with a substitutional guest. Compounds haven't been checked. In three tests in Al and Cu, a larger cell moved r²SCAN's values by 0.001 to 0.08 eV (2 to 60%)."], "members": [{"member": "Cu, with Mo (in place of Cu) and F (in place of Cu)", "note": "r²SCAN's are 2.10 Å apart.", "r²SCAN": 0.22, "PBEsol": 0.23, "RPBE": 0.197}, {"member": "Ru, with Mo (in place of Ru) and F (off-centre in a vacancy of Ru)", "note": "r²SCAN's are 2.08 Å apart. Its own record lists doubts.", "r²SCAN": 0.458, "PBEsol": 0.447, "RPBE": 0.41}], "agreement": {"margin": 0.02, "all methods": {"on_each_member's_sign": {"agree": 2, "disagree": 0}, "on_each_pair's_order": {"agree": 1, "disagree": 0}}, "PBEsol against r²SCAN": {"on_each_member's_sign": {"agree": 2, "disagree": 0}, "on_each_pair's_order": {"agree": 1, "disagree": 0}, "mean_difference": -0.0005, "mean_absolute_difference_as_percent_of_the_mean_size": 3.1, "mean_absolute_difference_in_changes_between_members_as_percent_of_their_mean_size": 8.8}, "RPBE against r²SCAN": {"on_each_member's_sign": {"agree": 2, "disagree": 0}, "on_each_pair's_order": {"agree": 1, "disagree": 0}, "mean_difference": -0.0355, "mean_absolute_difference_as_percent_of_the_mean_size": 10.5, "mean_absolute_difference_in_changes_between_members_as_percent_of_their_mean_size": 10.5}}}, {"quantity": "the binding energy of the closest form calculated (r²SCAN's lowest of any within 0.15 Å of the least distance), positive where the two attract, in eV", "methods_and_checks": ["Plane-wave PAW DFT in VASP 6.6.1, at 0 K and with no zero-point energy, in one periodic supercell of the ideal crystal. The learned potential PET-MAD proposed starts, and r²SCAN relaxed them. PBEsol and RPBE are single points on those structures, scaled to each one's own volume, and might themselves prefer others. All three share r²SCAN's corrections for a denser k-mesh and for elastic images. Against five measured pairs of substitutional metals in Cu and Ag, r²SCAN's mean error is 0.03 eV (29%), and it missed our mark on their differences, so close members may be out of order. It binds six measured pairs with interstitial guests in Nb and Ta 8 to 80% too weakly, which met our mark for two interstitials, and missed it for an interstitial with a substitutional guest. Compounds haven't been checked. In three tests in Al and Cu, a larger cell moved r²SCAN's values by 0.001 to 0.08 eV (2 to 60%)."], "members": [{"member": "Cu, with Mo (in place of Cu) and F (in place of Cu)", "note": "r²SCAN's are 2.10 Å apart.", "r²SCAN": 0.22, "PBEsol": 0.23, "RPBE": 0.197}, {"member": "Ru, with Mo (in place of Ru) and F (off-centre in a vacancy of Ru)", "note": "r²SCAN's are 2.08 Å apart. Its own record lists doubts.", "r²SCAN": 0.458, "PBEsol": 0.447, "RPBE": 0.41}], "agreement": {"margin": 0.02, "all methods": {"on_each_member's_sign": {"agree": 2, "disagree": 0}, "on_each_pair's_order": {"agree": 1, "disagree": 0}}, "PBEsol against r²SCAN": {"on_each_member's_sign": {"agree": 2, "disagree": 0}, "on_each_pair's_order": {"agree": 1, "disagree": 0}, "mean_difference": -0.0005, "mean_absolute_difference_as_percent_of_the_mean_size": 3.1, "mean_absolute_difference_in_changes_between_members_as_percent_of_their_mean_size": 8.8}, "RPBE against r²SCAN": {"on_each_member's_sign": {"agree": 2, "disagree": 0}, "on_each_pair's_order": {"agree": 1, "disagree": 0}, "mean_difference": -0.0355, "mean_absolute_difference_as_percent_of_the_mean_size": 10.5, "mean_absolute_difference_in_changes_between_members_as_percent_of_their_mean_size": 10.5}}}]}